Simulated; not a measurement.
{"material": "amorphous Al₀.₇Si₀.₃O₁.₆₅ on GaN", "family": "amorphous insulators on GaN and silicon carbide", "design": {"channel": "GaN", "host": "Al", "guest": "Si", "share": 0.3, "nitrogen": 0}, "what": "one periodic stack of amorphous Al₀.₇Si₀.₃O₁.₆₅ and GaN(0001), with two interfaces", "formula": "Al34Ga120H18N120O88Si14", "method": "Quenched from the melt with the learned potential PET-MAD, and partly relaxed in r²SCAN with the channel's inner planes held. The barriers use this stack's line-up, HSE06 edges for the channel, and dielectric-dependent PBE0 edges for the vibrating glass. The channel is two mirrored halves, whose backs are capped with hydrogen and face each other across a gap.", "check_against_measurements": {"summary": "Barriers for holes were compared with 18 photoemission values from three groups, mostly of simple oxides on GaN. A change of insulator within one group's values was 0.63 eV off, against 1.03 eV for predicting no change, but among the metal oxides alone it was hardly better than predicting no change. Barriers for electrons failed the same check (1.6 eV off, no better than no change), and oxynitrides, the interface's own dipole and the other properties are unchecked.", "properties": {"barrier for holes": {"bar": "missed, with an error in a change of 0.63 eV, where 0.5 was allowed and predicting no change gives 1.03", "least_change_taken_as_resolved": "0.65 eV"}}, "failed": {"barrier for electrons": "an error in a change of 1.63 eV, against a bar of 0.50 and 1.60 for predicting no change"}}, "known_limit": "Against 12 measured cases on GaN and SiC, ten of this method's conduction edges were within about 0.8 eV, as often high as low. MgO's was about 3 eV too low, and that of an oxide of Al and Ti 1.5 eV too high. So a change in the barrier for electrons between insulators was no better than predicting none.", "caveats": ["By our own rule, a cell is partly crystallised if its cations' strongest Bragg peak is over half a perfect crystal's. Glassy ones have 0.15 to 0.4 of it, and some lie between.", "The hybrid's gaps of these glasses can miss those of real films by about 2 eV either way. Silica's is 9.9 eV against a measured 8.9 (Afanas'ev and Stesmans, 2000), and MgO's barriers on GaN are 2.3 eV for holes and 0.1 for electrons, against a measured 1.2 and 2.8 (Supardan and colleagues, 2019)."], "against_photoemission": "This very pair wasn't compared. In the check's Al₂O₃ on GaN, the insulator's conduction edge over the channel's valence edge is 0.13 eV above the median of 3 series of measurements (whose values span 0.8 eV), and the barrier for holes is within 0.1 eV of the median of 2 series of measurements (whose values span 0.8 eV). This design may miss by another amount.", "quench_ps": 13.8, "partly_crystallised": false, "strongest_bragg_peak_of_the_cations": 0.205, "barriers_ev": {"electrons": 3.073, "holes": 1.639}, "r2scan_gap_at_one_k_point_ev": 1.946, "largest_force_left_ev_angstrom": 0.116, "structure_from_learned_potential": {"lattice_angstrom": [[9.567, 5.524, 0.0], [-9.567, 5.524, 0.0], [0.0, 0.0, 46.098]], "sites_fractional": [["Ga", 0.0015, 0.4996, 0.6061], ["Ga", 0.1705, 0.8364, 0.6111], ["Ga", 0.0141, 0.0036, 0.6129], ["Ga", 0.1696, 0.3401, 0.6096], ["Ga", 0.34, 0.6686, 0.6048], ["Ga", 0.3387, 0.1748, 0.6116], ["Ga", 0.507, 0.4964, 0.607], ["Ga", 0.6652, 0.8317, 0.6071], ["Ga", 0.4977, 0.0069, 0.6082], ["Ga", 0.6704, 0.3307, 0.6044], ["Ga", 0.8353, 0.6658, 0.6049], ["Ga", 0.8345, 0.1614, 0.6085], ["N", 0.1685, 0.6681, 0.5946], ["N", 0.3279, 0.003, 0.5954], ["N", 0.1691, 0.1723, 0.596], ["N", 0.3411, 0.5004, 0.5941], ["N", 0.5042, 0.8424, 0.5938], ["N", 0.5034, 0.3292, 0.5936], ["N", 0.6691, 0.667, 0.5931], ["N", 0.8408, 0.9966, 0.5971], ["N", 0.6727, 0.1646, 0.5932], ["N", 0.8366, 0.5002, 0.5924], ["N", 0.0037, 0.8338, 0.5957], ["N", 0.9976, 0.3304, 0.5949], ["Ga", 0.1666, 0.6679, 0.5521], ["Ga", 0.332, 0.0007, 0.553], ["Ga", 0.1668, 0.167, 0.5535], ["Ga", 0.334, 0.499, 0.5519], ["Ga", 0.5011, 0.8356, 0.5518], ["Ga", 0.4991, 0.3317, 0.5517], ["Ga", 0.6665, 0.6664, 0.5514], ["Ga", 0.8356, 0.9996, 0.5533], ["Ga", 0.6675, 0.1656, 0.5515], ["Ga", 0.8338, 0.5001, 0.5508], ["Ga", 0.0018, 0.8348, 0.5529], ["Ga", 0.9996, 0.3323, 0.5523], ["N", 0.0, 0.5, 0.5384], ["N", 0.1667, 0.8333, 0.5384], ["N", 0.0, 0.0, 0.5384], ["N", 0.1667, 0.3333, 0.5384], ["N", 0.3333, 0.6667, 0.5384], ["N", 0.3333, 0.1667, 0.5384], ["N", 0.5, 0.5, 0.5384], ["N", 0.6667, 0.8333, 0.5384], ["N", 0.5, 0.0, 0.5384], ["N", 0.6667, 0.3333, 0.5384], ["N", 0.8333, 0.6667, 0.5384], ["N", 0.8333, 0.1667, 0.5384], ["Ga", 0.0, 0.5, 0.496], ["Ga", 0.1667, 0.8333, 0.496], ["Ga", 0.0, 0.0, 0.496], ["Ga", 0.1667, 0.3333, 0.496], ["Ga", 0.3333, 0.6667, 0.496], ["Ga", 0.3333, 0.1667, 0.496], ["Ga", 0.5, 0.5, 0.496], ["Ga", 0.6667, 0.8333, 0.496], ["Ga", 0.5, 0.0, 0.496], ["Ga", 0.6667, 0.3333, 0.496], ["Ga", 0.8333, 0.6667, 0.496], ["Ga", 0.8333, 0.1667, 0.496], ["N", 0.1667, 0.6667, 0.4821], ["N", 0.3333, 1.0, 0.4821], ["N", 0.1667, 0.1667, 0.4821], ["N", 0.3333, 0.5, 0.4821], ["N", 0.5, 0.8333, 0.4821], ["N", 0.5, 0.3333, 0.4821], ["N", 0.6667, 0.6667, 0.4821], ["N", 0.8333, 1.0, 0.4821], ["N", 0.6667, 0.1667, 0.4821], ["N", 0.8333, 0.5, 0.4821], ["N", 0.0, 0.8333, 0.4821], ["N", 1.0, 0.3333, 0.4821], ["Ga", 0.1667, 0.6667, 0.4396], ["Ga", 0.3333, 1.0, 0.4396], ["Ga", 0.1667, 0.1667, 0.4396], ["Ga", 0.3333, 0.5, 0.4396], ["Ga", 0.5, 0.8333, 0.4396], ["Ga", 0.5, 0.3333, 0.4396], ["Ga", 0.6667, 0.6667, 0.4396], ["Ga", 0.8333, 1.0, 0.4396], ["Ga", 0.6667, 0.1667, 0.4396], ["Ga", 0.8333, 0.5, 0.4396], ["Ga", 0.0, 0.8333, 0.4396], ["Ga", 1.0, 0.3333, 0.4396], ["N", 0.0, 0.5, 0.4257], ["N", 0.1667, 0.8333, 0.4257], ["N", 0.0, 0.0, 0.4257], ["N", 0.1667, 0.3333, 0.4257], ["N", 0.3333, 0.6667, 0.4257], ["N", 0.3333, 0.1667, 0.4257], ["N", 0.5, 0.5, 0.4257], ["N", 0.6667, 0.8333, 0.4257], ["N", 0.5, 0.0, 0.4257], ["N", 0.6667, 0.3333, 0.4257], ["N", 0.8333, 0.6667, 0.4257], ["N", 0.8333, 0.1667, 0.4257], ["Ga", 0.0, 0.5, 0.3833], ["Ga", 0.1667, 0.8333, 0.3833], ["Ga", 0.0, 0.0, 0.3833], ["Ga", 0.1667, 0.3333, 0.3833], ["Ga", 0.3333, 0.6667, 0.3833], ["Ga", 0.3333, 0.1667, 0.3833], ["Ga", 0.5, 0.5, 0.3833], ["Ga", 0.6667, 0.8333, 0.3833], ["Ga", 0.5, 0.0, 0.3833], ["Ga", 0.6667, 0.3333, 0.3833], ["Ga", 0.8333, 0.6667, 0.3833], ["Ga", 0.8333, 0.1667, 0.3833], ["N", 0.1667, 0.6667, 0.3694], ["N", 0.3333, 1.0, 0.3694], ["N", 0.1667, 0.1667, 0.3694], ["N", 0.3333, 0.5, 0.3694], ["N", 0.5, 0.8333, 0.3694], ["N", 0.5, 0.3333, 0.3694], ["N", 0.6667, 0.6667, 0.3694], ["N", 0.8333, 1.0, 0.3694], ["N", 0.6667, 0.1667, 0.3694], ["N", 0.8333, 0.5, 0.3694], ["N", 0.0, 0.8333, 0.3694], ["N", 1.0, 0.3333, 0.3694], ["H", 0.3333, 1.0, 0.3473], ["H", 0.1667, 0.1667, 0.3473], ["H", 0.3333, 0.5, 0.3473], ["H", 0.5, 0.8333, 0.3473], ["H", 0.6667, 0.6667, 0.3473], ["H", 0.6667, 0.1667, 0.3473], ["H", 0.8333, 0.5, 0.3473], ["H", 0.0, 0.8333, 0.3473], ["H", 1.0, 0.3333, 0.3473], ["Ga", 0.999, 0.4976, 0.0005], ["Ga", 0.1625, 0.8288, 0.0019], ["Ga", 0.0059, 0.0011, 0.0003], ["Ga", 0.168, 0.335, 0.0022], ["Ga", 0.3355, 0.6664, 0.0008], ["Ga", 0.3373, 0.1709, 0.9997], ["Ga", 0.4965, 0.498, 0.0028], ["Ga", 0.6607, 0.8385, 0.997], ["Ga", 0.5074, 0.0093, 0.9999], ["Ga", 0.6681, 0.3394, 0.9998], ["Ga", 0.8313, 0.6692, 0.0008], ["Ga", 0.8341, 0.1746, 0.9978], ["N", 0.1672, 0.6652, 0.0143], ["N", 0.3316, 0.9993, 0.0126], ["N", 0.1695, 0.1674, 0.0141], ["N", 0.3324, 0.5016, 0.0159], ["N", 0.4973, 0.8375, 0.0142], ["N", 0.5012, 0.3327, 0.0153], ["N", 0.6634, 0.6716, 0.0128], ["N", 0.8358, 0.0036, 0.0105], ["N", 0.6726, 0.1743, 0.0146], ["N", 0.8357, 0.5044, 0.0138], ["N", 0.9999, 0.8348, 0.0154], ["N", 0.9997, 0.3327, 0.0148], ["Ga", 0.1669, 0.666, 0.0565], ["Ga", 0.3336, 0.0001, 0.0558], ["Ga", 0.1673, 0.1666, 0.0564], ["Ga", 0.333, 0.5004, 0.0573], ["Ga", 0.4998, 0.8339, 0.0562], ["Ga", 0.5004, 0.3327, 0.0569], ["Ga", 0.6664, 0.6683, 0.0558], ["Ga", 0.8333, 0.0007, 0.0549], ["Ga", 0.6681, 0.168, 0.0563], ["Ga", 0.8337, 0.5003, 0.0562], ["Ga", 0.0001, 0.8336, 0.057], ["Ga", 0.9992, 0.3328, 0.0565], ["N", 0.0, 0.5, 0.0702], ["N", 0.1667, 0.8333, 0.0702], ["N", 0.0, 0.0, 0.0702], ["N", 0.1667, 0.3333, 0.0702], ["N", 0.3333, 0.6667, 0.0702], ["N", 0.3333, 0.1667, 0.0702], ["N", 0.5, 0.5, 0.0702], ["N", 0.6667, 0.8333, 0.0702], ["N", 0.5, 0.0, 0.0702], ["N", 0.6667, 0.3333, 0.0702], ["N", 0.8333, 0.6667, 0.0702], ["N", 0.8333, 0.1667, 0.0702], ["Ga", 0.0, 0.5, 0.1127], ["Ga", 0.1667, 0.8333, 0.1127], ["Ga", 0.0, 0.0, 0.1127], ["Ga", 0.1667, 0.3333, 0.1127], ["Ga", 0.3333, 0.6667, 0.1127], ["Ga", 0.3333, 0.1667, 0.1127], ["Ga", 0.5, 0.5, 0.1127], ["Ga", 0.6667, 0.8333, 0.1127], ["Ga", 0.5, 0.0, 0.1127], ["Ga", 0.6667, 0.3333, 0.1127], ["Ga", 0.8333, 0.6667, 0.1127], ["Ga", 0.8333, 0.1667, 0.1127], ["N", 0.1667, 0.6667, 0.1266], ["N", 0.3333, 1.0, 0.1266], ["N", 0.1667, 0.1667, 0.1266], ["N", 0.3333, 0.5, 0.1266], ["N", 0.5, 0.8333, 0.1266], ["N", 0.5, 0.3333, 0.1266], ["N", 0.6667, 0.6667, 0.1266], ["N", 0.8333, 1.0, 0.1266], ["N", 0.6667, 0.1667, 0.1266], ["N", 0.8333, 0.5, 0.1266], ["N", 0.0, 0.8333, 0.1266], ["N", 1.0, 0.3333, 0.1266], ["Ga", 0.1667, 0.6667, 0.169], ["Ga", 0.3333, 1.0, 0.169], ["Ga", 0.1667, 0.1667, 0.169], ["Ga", 0.3333, 0.5, 0.169], ["Ga", 0.5, 0.8333, 0.169], ["Ga", 0.5, 0.3333, 0.169], ["Ga", 0.6667, 0.6667, 0.169], ["Ga", 0.8333, 1.0, 0.169], ["Ga", 0.6667, 0.1667, 0.169], ["Ga", 0.8333, 0.5, 0.169], ["Ga", 0.0, 0.8333, 0.169], ["Ga", 1.0, 0.3333, 0.169], ["N", 0.0, 0.5, 0.1829], ["N", 0.1667, 0.8333, 0.1829], ["N", 0.0, 0.0, 0.1829], ["N", 0.1667, 0.3333, 0.1829], ["N", 0.3333, 0.6667, 0.1829], ["N", 0.3333, 0.1667, 0.1829], ["N", 0.5, 0.5, 0.1829], ["N", 0.6667, 0.8333, 0.1829], ["N", 0.5, 0.0, 0.1829], ["N", 0.6667, 0.3333, 0.1829], ["N", 0.8333, 0.6667, 0.1829], ["N", 0.8333, 0.1667, 0.1829], ["Ga", 0.0, 0.5, 0.2254], ["Ga", 0.1667, 0.8333, 0.2254], ["Ga", 0.0, 0.0, 0.2254], ["Ga", 0.1667, 0.3333, 0.2254], ["Ga", 0.3333, 0.6667, 0.2254], ["Ga", 0.3333, 0.1667, 0.2254], ["Ga", 0.5, 0.5, 0.2254], ["Ga", 0.6667, 0.8333, 0.2254], ["Ga", 0.5, 0.0, 0.2254], ["Ga", 0.6667, 0.3333, 0.2254], ["Ga", 0.8333, 0.6667, 0.2254], ["Ga", 0.8333, 0.1667, 0.2254], ["N", 0.1667, 0.6667, 0.2392], ["N", 0.3333, 1.0, 0.2392], ["N", 0.1667, 0.1667, 0.2392], ["N", 0.3333, 0.5, 0.2392], ["N", 0.5, 0.8333, 0.2392], ["N", 0.5, 0.3333, 0.2392], ["N", 0.6667, 0.6667, 0.2392], ["N", 0.8333, 1.0, 0.2392], ["N", 0.6667, 0.1667, 0.2392], ["N", 0.8333, 0.5, 0.2392], ["N", 0.0, 0.8333, 0.2392], ["N", 1.0, 0.3333, 0.2392], ["H", 0.3333, 1.0, 0.2614], ["H", 0.1667, 0.1667, 0.2614], ["H", 0.3333, 0.5, 0.2614], ["H", 0.5, 0.8333, 0.2614], ["H", 0.6667, 0.6667, 0.2614], ["H", 0.6667, 0.1667, 0.2614], ["H", 0.8333, 0.5, 0.2614], ["H", 0.0, 0.8333, 0.2614], ["H", 1.0, 0.3333, 0.2614], ["O", 0.0466, 0.1401, 0.7648], ["O", 0.7893, 0.0482, 0.8676], ["O", 0.0183, 0.7732, 0.6984], ["Al", 0.5495, 0.6314, 0.8939], ["Al", 0.666, 0.6772, 0.8415], ["O", 0.3156, 0.6358, 0.9606], ["O", 0.3066, 0.6849, 0.8757], ["O", 0.8712, 0.27, 0.7656], ["O", 0.9807, 0.8396, 0.9144], ["O", 0.7352, 0.3818, 0.8525], ["Si", 0.9962, 0.8158, 0.9478], ["Al", 0.177, 0.1553, 0.6682], ["O", 0.8157, 0.6308, 0.6453], ["O", 0.1901, 0.8119, 0.6525], ["Si", 0.1491, 0.41, 0.679], ["Al", 0.6593, 0.1785, 0.6606], ["Si", 0.0278, 0.0042, 0.8398], ["O", 0.2379, 0.849, 0.7618], ["Si", 0.908, 0.1533, 0.6761], ["O", 0.8727, 0.5801, 0.8915], ["O", 0.1986, 0.5659, 0.6905], ["O", 0.3942, 0.0308, 0.8159], ["O", 0.1765, 0.4691, 0.9203], ["O", 0.018, 0.1414, 0.6545], ["Si", 0.6971, 0.4244, 0.8215], ["Si", 0.8507, 0.4387, 0.8787], ["Al", 0.9676, 0.4239, 0.7886], ["O", 0.3267, 0.1629, 0.7627], ["O", 0.9642, 0.7403, 0.7793], ["O", 0.9063, 0.8654, 0.738], ["Si", 0.8751, 0.7503, 0.7123], ["Si", 0.3907, 0.6908, 0.8463], ["Si", 0.5379, 0.9921, 0.7074], ["O", 0.9949, 0.5396, 0.6477], ["Al", 0.1895, 0.1608, 0.7858], ["Al", 0.8932, 0.7423, 0.884], ["O", 0.4509, 0.4555, 0.9649], ["Al", 0.5057, 0.3557, 0.9409], ["O", 0.7886, 0.4733, 0.6911], ["O", 0.9964, 0.456, 0.8678], ["O", 0.2861, 0.577, 0.8234], ["Al", 0.9123, 0.0267, 0.7395], ["O", 0.4831, 0.8781, 0.6825], ["O", 0.5032, 0.0882, 0.6429], ["Al", 0.3217, 0.4754, 0.9426], ["O", 0.5507, 0.1031, 0.7755], ["O", 0.4202, 0.0257, 0.7226], ["Al", 0.1402, 0.9043, 0.6766], ["O", 0.1665, 0.4248, 0.6438], ["O", 0.456, 0.4802, 0.9151], ["O", 0.3495, 0.183, 0.9586], ["O", 0.7136, 0.6801, 0.8786], ["O", 0.6763, 0.0621, 0.9198], ["O", 0.7777, 0.61, 0.7334], ["O", 0.5438, 0.3179, 0.8101], ["Al", 0.6881, 0.234, 0.9393], ["O", 0.1812, 0.3775, 0.8673], ["O", 0.532, 0.2276, 0.9193], ["O", 0.2368, 0.3306, 0.6884], ["Al", 0.4214, 0.405, 0.6746], ["Al", 0.9138, 0.1585, 0.7882], ["O", 0.0584, 0.9827, 0.9605], ["Al", 0.8099, 0.718, 0.7663], ["O", 0.0223, 0.3262, 0.8092], ["Al", 0.4216, 0.0612, 0.9352], ["O", 0.4925, 0.6235, 0.8562], ["O", 0.2262, 0.0722, 0.6968], ["O", 0.5391, 0.087, 0.9635], ["Al", 0.8124, 0.1556, 0.896], ["O", 0.1538, 0.759, 0.8148], ["Al", 0.6664, 0.4366, 0.7187], ["O", 0.7893, 0.005, 0.7663], ["O", 0.0231, 0.4912, 0.9606], ["O", 0.9856, 0.2196, 0.9084], ["O", 0.5527, 0.9098, 0.7353], ["O", 0.7112, 0.0764, 0.8153], ["O", 0.8448, 0.2329, 0.9588], ["O", 0.7312, 0.3491, 0.6438], ["Al", 0.4171, 0.9247, 0.7576], ["O", 0.2511, 0.2984, 0.8087], ["O", 0.146, 0.0213, 0.8157], ["Si", 0.5705, 0.8973, 0.9291], ["Al", 0.4748, 0.7309, 0.6685], ["Si", 0.123, 0.2402, 0.8882], ["Al", 0.4457, 0.1698, 0.791], ["Al", 0.1982, 0.0933, 0.9351], ["O", 0.4886, 0.5913, 0.6838], ["O", 0.7962, 0.4016, 0.7971], ["O", 0.8488, 0.7123, 0.9624], ["O", 0.6566, 0.7192, 0.7696], ["O", 0.5517, 0.4879, 0.6455], ["O", 0.1159, 0.7748, 0.9616], ["Si", 0.7658, 0.9929, 0.8354], ["Al", 0.6223, 0.8529, 0.7665], ["O", 0.2182, 0.2274, 0.913], ["O", 0.4797, 0.8496, 0.7846], ["O", 0.7913, 0.1358, 0.6503], ["O", 0.718, 0.5795, 0.8209], ["O", 0.3392, 0.6909, 0.6437], ["Si", 0.1075, 0.7324, 0.7814], ["Al", 0.1645, 0.642, 0.946], ["O", 0.7018, 0.8339, 0.8269], ["O", 0.7743, 0.7568, 0.689], ["O", 0.7998, 0.3107, 0.9039], ["O", 0.3307, 0.2534, 0.6476], ["Al", 0.3744, 0.1621, 0.7231], ["Al", 0.2294, 0.9179, 0.8312], ["Al", 0.6618, 0.6545, 0.6625], ["O", 0.6606, 0.1429, 0.6971], ["O", 0.4207, 0.8991, 0.9227], ["Al", 0.7104, 0.2627, 0.7685], ["O", 0.1607, 0.3297, 0.9623], ["O", 0.9495, 0.8483, 0.8521], ["O", 0.0722, 0.577, 0.772], ["Al", 0.269, 0.8429, 0.8973], ["O", 0.6191, 0.8781, 0.961], ["O", 0.0837, 0.1112, 0.8665], ["Al", 0.521, 0.9738, 0.8127], ["Al", 0.0231, 0.3392, 0.9429], ["Si", 0.8371, 0.5043, 0.6586], ["O", 0.2392, 0.9112, 0.8673], ["O", 0.6649, 0.37, 0.9602], ["Al", 0.1923, 0.3955, 0.8268], ["O", 0.8784, 0.0581, 0.7042], ["O", 0.1089, 0.9886, 0.647], ["O", 0.6267, 0.7794, 0.6454], ["O", 0.4796, 0.8565, 0.8411], ["O", 0.6302, 0.3199, 0.7454], ["Al", 0.1786, 0.6505, 0.6605], ["O", 0.9849, 0.3141, 0.6875], ["O", 0.4842, 0.3363, 0.704], ["Al", 0.1537, 0.5379, 0.8869], ["O", 0.5672, 0.7813, 0.9086], ["O", 0.1426, 0.6774, 0.9106], ["O", 0.2521, 0.9796, 0.9219], ["O", 0.929, 0.0535, 0.8209]]}, "structure_after_r2scan": {"lattice_angstrom": [[9.567, 5.524, 0.0], [-9.567, 5.524, 0.0], [0.0, 0.0, 46.098]], "sites_fractional": [["Ga", 0.0001, 0.4985, 0.6068], ["Ga", 0.1696, 0.8358, 0.6116], ["Ga", 0.0134, 0.0028, 0.6133], ["Ga", 0.1681, 0.339, 0.6102], ["Ga", 0.3384, 0.6676, 0.6055], ["Ga", 0.3372, 0.1738, 0.612], ["Ga", 0.5052, 0.4948, 0.6075], ["Ga", 0.6636, 0.83, 0.6077], ["Ga", 0.4967, 0.0063, 0.6087], ["Ga", 0.6692, 0.3296, 0.605], ["Ga", 0.834, 0.6646, 0.6054], ["Ga", 0.8335, 0.1603, 0.609], ["N", 0.1671, 0.6672, 0.5949], ["N", 0.327, 0.0021, 0.5957], ["N", 0.168, 0.1717, 0.5962], ["N", 0.3396, 0.4997, 0.5945], ["N", 0.5028, 0.8412, 0.5942], ["N", 0.5024, 0.3282, 0.5939], ["N", 0.6678, 0.6654, 0.5934], ["N", 0.8393, 0.9954, 0.5974], ["N", 0.6721, 0.164, 0.5934], ["N", 0.8356, 0.4992, 0.5928], ["N", 0.0028, 0.8326, 0.596], ["N", 0.9965, 0.3297, 0.5952], ["Ga", 0.1664, 0.6679, 0.5524], ["Ga", 0.3318, 0.0007, 0.5533], ["Ga", 0.1669, 0.1671, 0.5538], ["Ga", 0.3339, 0.4989, 0.5523], ["Ga", 0.5011, 0.8357, 0.5521], ["Ga", 0.499, 0.3316, 0.552], ["Ga", 0.6664, 0.6663, 0.5517], ["Ga", 0.8355, 0.9996, 0.5536], ["Ga", 0.6675, 0.1656, 0.5518], ["Ga", 0.8338, 0.5, 0.5511], ["Ga", 0.0017, 0.8347, 0.5532], ["Ga", 0.9995, 0.3323, 0.5526], ["N", 0.0, 0.5, 0.5384], ["N", 0.1667, 0.8333, 0.5384], ["N", 0.0, 0.0, 0.5384], ["N", 0.1667, 0.3333, 0.5384], ["N", 0.3333, 0.6667, 0.5384], ["N", 0.3333, 0.1667, 0.5384], ["N", 0.5, 0.5, 0.5384], ["N", 0.6667, 0.8333, 0.5384], ["N", 0.5, 0.0, 0.5384], ["N", 0.6667, 0.3333, 0.5384], ["N", 0.8333, 0.6667, 0.5384], ["N", 0.8333, 0.1667, 0.5384], ["Ga", 0.0, 0.5, 0.496], ["Ga", 0.1667, 0.8333, 0.496], ["Ga", 0.0, 0.0, 0.496], ["Ga", 0.1667, 0.3333, 0.496], ["Ga", 0.3333, 0.6667, 0.496], ["Ga", 0.3333, 0.1667, 0.496], ["Ga", 0.5, 0.5, 0.496], ["Ga", 0.6667, 0.8333, 0.496], ["Ga", 0.5, 0.0, 0.496], ["Ga", 0.6667, 0.3333, 0.496], ["Ga", 0.8333, 0.6667, 0.496], ["Ga", 0.8333, 0.1667, 0.496], ["N", 0.1667, 0.6667, 0.4821], ["N", 0.3333, 1.0, 0.4821], ["N", 0.1667, 0.1667, 0.4821], ["N", 0.3333, 0.5, 0.4821], ["N", 0.5, 0.8333, 0.4821], ["N", 0.5, 0.3333, 0.4821], ["N", 0.6667, 0.6667, 0.4821], ["N", 0.8333, 1.0, 0.4821], ["N", 0.6667, 0.1667, 0.4821], ["N", 0.8333, 0.5, 0.4821], ["N", 0.0, 0.8333, 0.4821], ["N", 1.0, 0.3333, 0.4821], ["Ga", 0.1667, 0.6667, 0.4396], ["Ga", 0.3333, 1.0, 0.4396], ["Ga", 0.1667, 0.1667, 0.4396], ["Ga", 0.3333, 0.5, 0.4396], ["Ga", 0.5, 0.8333, 0.4396], ["Ga", 0.5, 0.3333, 0.4396], ["Ga", 0.6667, 0.6667, 0.4396], ["Ga", 0.8333, 1.0, 0.4396], ["Ga", 0.6667, 0.1667, 0.4396], ["Ga", 0.8333, 0.5, 0.4396], ["Ga", 0.0, 0.8333, 0.4396], ["Ga", 1.0, 0.3333, 0.4396], ["N", 0.0, 0.5, 0.4257], ["N", 0.1667, 0.8333, 0.4257], ["N", 0.0, 0.0, 0.4257], ["N", 0.1667, 0.3333, 0.4257], ["N", 0.3333, 0.6667, 0.4257], ["N", 0.3333, 0.1667, 0.4257], ["N", 0.5, 0.5, 0.4257], ["N", 0.6667, 0.8333, 0.4257], ["N", 0.5, 0.0, 0.4257], ["N", 0.6667, 0.3333, 0.4257], ["N", 0.8333, 0.6667, 0.4257], ["N", 0.8333, 0.1667, 0.4257], ["Ga", 0.0, 0.5, 0.3833], ["Ga", 0.1667, 0.8333, 0.3833], ["Ga", 0.0, 0.0, 0.3833], ["Ga", 0.1667, 0.3333, 0.3833], ["Ga", 0.3333, 0.6667, 0.3833], ["Ga", 0.3333, 0.1667, 0.3833], ["Ga", 0.5, 0.5, 0.3833], ["Ga", 0.6667, 0.8333, 0.3833], ["Ga", 0.5, 0.0, 0.3833], ["Ga", 0.6667, 0.3333, 0.3833], ["Ga", 0.8333, 0.6667, 0.3833], ["Ga", 0.8333, 0.1667, 0.3833], ["N", 0.1667, 0.6667, 0.3694], ["N", 0.3333, 1.0, 0.3694], ["N", 0.1667, 0.1667, 0.3694], ["N", 0.3333, 0.5, 0.3694], ["N", 0.5, 0.8333, 0.3694], ["N", 0.5, 0.3333, 0.3694], ["N", 0.6667, 0.6667, 0.3694], ["N", 0.8333, 1.0, 0.3694], ["N", 0.6667, 0.1667, 0.3694], ["N", 0.8333, 0.5, 0.3694], ["N", 0.0, 0.8333, 0.3694], ["N", 1.0, 0.3333, 0.3694], ["H", 0.3333, 1.0, 0.3473], ["H", 0.1667, 0.1667, 0.3473], ["H", 0.3333, 0.5, 0.3473], ["H", 0.5, 0.8333, 0.3473], ["H", 0.6667, 0.6667, 0.3473], ["H", 0.6667, 0.1667, 0.3473], ["H", 0.8333, 0.5, 0.3473], ["H", 0.0, 0.8333, 0.3473], ["H", 1.0, 0.3333, 0.3473], ["Ga", 0.9967, 0.4963, 0.0004], ["Ga", 0.1598, 0.8273, 0.0017], ["Ga", 0.0036, 0.9995, 0.0002], ["Ga", 0.1652, 0.3335, 0.0021], ["Ga", 0.3336, 0.6654, 0.0006], ["Ga", 0.3346, 0.1696, 0.9995], ["Ga", 0.4936, 0.4962, 0.0024], ["Ga", 0.6584, 0.8376, 0.9969], ["Ga", 0.5047, 0.0084, 0.9999], ["Ga", 0.6653, 0.3381, 0.9996], ["Ga", 0.8287, 0.668, 0.0008], ["Ga", 0.8314, 0.1734, 0.9978], ["N", 0.1652, 0.6641, 0.0142], ["N", 0.329, 0.9982, 0.0125], ["N", 0.1672, 0.1662, 0.0139], ["N", 0.33, 0.5004, 0.0157], ["N", 0.4955, 0.8368, 0.014], ["N", 0.4986, 0.3313, 0.0151], ["N", 0.6607, 0.6703, 0.0127], ["N", 0.8338, 0.0026, 0.0104], ["N", 0.6702, 0.1735, 0.0145], ["N", 0.8334, 0.5032, 0.0137], ["N", 0.9978, 0.8335, 0.0153], ["N", 0.9974, 0.3316, 0.0147], ["Ga", 0.1668, 0.666, 0.0563], ["Ga", 0.3334, 0.0, 0.0556], ["Ga", 0.1672, 0.1665, 0.0563], ["Ga", 0.3328, 0.5003, 0.0571], ["Ga", 0.4995, 0.8339, 0.056], ["Ga", 0.5002, 0.3325, 0.0567], ["Ga", 0.6662, 0.6682, 0.0556], ["Ga", 0.8333, 0.0008, 0.0548], ["Ga", 0.668, 0.1681, 0.0562], ["Ga", 0.8335, 0.5002, 0.056], ["Ga", 0.9999, 0.8335, 0.0569], ["Ga", 0.9991, 0.3327, 0.0564], ["N", 0.0, 0.5, 0.0702], ["N", 0.1667, 0.8333, 0.0702], ["N", 0.0, 0.0, 0.0702], ["N", 0.1667, 0.3333, 0.0702], ["N", 0.3333, 0.6667, 0.0702], ["N", 0.3333, 0.1667, 0.0702], ["N", 0.5, 0.5, 0.0702], ["N", 0.6667, 0.8333, 0.0702], ["N", 0.5, 0.0, 0.0702], ["N", 0.6667, 0.3333, 0.0702], ["N", 0.8333, 0.6667, 0.0702], ["N", 0.8333, 0.1667, 0.0702], ["Ga", 0.0, 0.5, 0.1127], ["Ga", 0.1667, 0.8333, 0.1127], ["Ga", 0.0, 0.0, 0.1127], ["Ga", 0.1667, 0.3333, 0.1127], ["Ga", 0.3333, 0.6667, 0.1127], ["Ga", 0.3333, 0.1667, 0.1127], ["Ga", 0.5, 0.5, 0.1127], ["Ga", 0.6667, 0.8333, 0.1127], ["Ga", 0.5, 0.0, 0.1127], ["Ga", 0.6667, 0.3333, 0.1127], ["Ga", 0.8333, 0.6667, 0.1127], ["Ga", 0.8333, 0.1667, 0.1127], ["N", 0.1667, 0.6667, 0.1266], ["N", 0.3333, 1.0, 0.1266], ["N", 0.1667, 0.1667, 0.1266], ["N", 0.3333, 0.5, 0.1266], ["N", 0.5, 0.8333, 0.1266], ["N", 0.5, 0.3333, 0.1266], ["N", 0.6667, 0.6667, 0.1266], ["N", 0.8333, 1.0, 0.1266], ["N", 0.6667, 0.1667, 0.1266], ["N", 0.8333, 0.5, 0.1266], ["N", 0.0, 0.8333, 0.1266], ["N", 1.0, 0.3333, 0.1266], ["Ga", 0.1667, 0.6667, 0.169], ["Ga", 0.3333, 1.0, 0.169], ["Ga", 0.1667, 0.1667, 0.169], ["Ga", 0.3333, 0.5, 0.169], ["Ga", 0.5, 0.8333, 0.169], ["Ga", 0.5, 0.3333, 0.169], ["Ga", 0.6667, 0.6667, 0.169], ["Ga", 0.8333, 1.0, 0.169], ["Ga", 0.6667, 0.1667, 0.169], ["Ga", 0.8333, 0.5, 0.169], ["Ga", 0.0, 0.8333, 0.169], ["Ga", 1.0, 0.3333, 0.169], ["N", 0.0, 0.5, 0.1829], ["N", 0.1667, 0.8333, 0.1829], ["N", 0.0, 0.0, 0.1829], ["N", 0.1667, 0.3333, 0.1829], ["N", 0.3333, 0.6667, 0.1829], ["N", 0.3333, 0.1667, 0.1829], ["N", 0.5, 0.5, 0.1829], ["N", 0.6667, 0.8333, 0.1829], ["N", 0.5, 0.0, 0.1829], ["N", 0.6667, 0.3333, 0.1829], ["N", 0.8333, 0.6667, 0.1829], ["N", 0.8333, 0.1667, 0.1829], ["Ga", 0.0, 0.5, 0.2254], ["Ga", 0.1667, 0.8333, 0.2254], ["Ga", 0.0, 0.0, 0.2254], ["Ga", 0.1667, 0.3333, 0.2254], ["Ga", 0.3333, 0.6667, 0.2254], ["Ga", 0.3333, 0.1667, 0.2254], ["Ga", 0.5, 0.5, 0.2254], ["Ga", 0.6667, 0.8333, 0.2254], ["Ga", 0.5, 0.0, 0.2254], ["Ga", 0.6667, 0.3333, 0.2254], ["Ga", 0.8333, 0.6667, 0.2254], ["Ga", 0.8333, 0.1667, 0.2254], ["N", 0.1667, 0.6667, 0.2392], ["N", 0.3333, 1.0, 0.2392], ["N", 0.1667, 0.1667, 0.2392], ["N", 0.3333, 0.5, 0.2392], ["N", 0.5, 0.8333, 0.2392], ["N", 0.5, 0.3333, 0.2392], ["N", 0.6667, 0.6667, 0.2392], ["N", 0.8333, 1.0, 0.2392], ["N", 0.6667, 0.1667, 0.2392], ["N", 0.8333, 0.5, 0.2392], ["N", 0.0, 0.8333, 0.2392], ["N", 1.0, 0.3333, 0.2392], ["H", 0.3333, 1.0, 0.2614], ["H", 0.1667, 0.1667, 0.2614], ["H", 0.3333, 0.5, 0.2614], ["H", 0.5, 0.8333, 0.2614], ["H", 0.6667, 0.6667, 0.2614], ["H", 0.6667, 0.1667, 0.2614], ["H", 0.8333, 0.5, 0.2614], ["H", 0.0, 0.8333, 0.2614], ["H", 1.0, 0.3333, 0.2614], ["O", 0.0408, 0.1356, 0.765], ["O", 0.783, 0.0427, 0.8678], ["O", 0.0151, 0.7701, 0.6986], ["Al", 0.543, 0.6263, 0.8939], ["Al", 0.6596, 0.6716, 0.8416], ["O", 0.311, 0.6327, 0.9605], ["O", 0.3007, 0.6799, 0.8758], ["O", 0.8647, 0.264, 0.7656], ["O", 0.9745, 0.8352, 0.9143], ["O", 0.7288, 0.3759, 0.8527], ["Si", 0.9914, 0.812, 0.9476], ["Al", 0.1744, 0.1532, 0.6687], ["O", 0.8121, 0.6284, 0.6458], ["O", 0.1878, 0.8094, 0.6529], ["Si", 0.1459, 0.4075, 0.6797], ["Al", 0.6565, 0.1765, 0.6613], ["Si", 0.0215, 0.9992, 0.8399], ["O", 0.2323, 0.843, 0.762], ["Si", 0.905, 0.1503, 0.6765], ["O", 0.8656, 0.5748, 0.8917], ["O", 0.1951, 0.5633, 0.6912], ["O", 0.3879, 0.024, 0.8163], ["O", 0.1711, 0.4659, 0.9204], ["O", 0.0157, 0.1394, 0.655], ["Si", 0.6909, 0.4183, 0.8216], ["Si", 0.8445, 0.4338, 0.8787], ["Al", 0.9612, 0.4177, 0.7886], ["O", 0.321, 0.1573, 0.7632], ["O", 0.9586, 0.7352, 0.7795], ["O", 0.9028, 0.8619, 0.7382], ["Si", 0.872, 0.7471, 0.7126], ["Si", 0.3839, 0.6849, 0.8464], ["Si", 0.5337, 0.989, 0.708], ["O", 0.9919, 0.5383, 0.6484], ["Al", 0.1834, 0.156, 0.786], ["Al", 0.8867, 0.7371, 0.884], ["O", 0.4444, 0.4502, 0.9648], ["Al", 0.5001, 0.3515, 0.9406], ["O", 0.7849, 0.471, 0.6917], ["O", 0.9904, 0.4515, 0.868], ["O", 0.2791, 0.5713, 0.8235], ["Al", 0.9071, 0.0223, 0.7399], ["O", 0.4795, 0.8754, 0.683], ["O", 0.5014, 0.0872, 0.6433], ["Al", 0.3163, 0.4714, 0.9424], ["O", 0.5448, 0.0969, 0.7758], ["O", 0.416, 0.0223, 0.7231], ["Al", 0.1379, 0.9021, 0.6771], ["O", 0.1633, 0.4221, 0.6445], ["O", 0.4501, 0.475, 0.915], ["O", 0.3443, 0.1792, 0.9584], ["O", 0.7073, 0.6756, 0.8788], ["O", 0.67, 0.0572, 0.9198], ["O", 0.774, 0.6068, 0.7335], ["O", 0.5375, 0.311, 0.8104], ["Al", 0.6825, 0.2303, 0.9391], ["O", 0.1747, 0.3733, 0.8673], ["O", 0.5267, 0.2237, 0.9191], ["O", 0.2337, 0.328, 0.6889], ["Al", 0.4183, 0.4024, 0.6752], ["Al", 0.9074, 0.1533, 0.7884], ["O", 0.054, 0.9789, 0.9605], ["Al", 0.8053, 0.7141, 0.7665], ["O", 0.015, 0.3205, 0.8096], ["Al", 0.4161, 0.0575, 0.9348], ["O", 0.486, 0.6181, 0.8563], ["O", 0.2237, 0.0698, 0.6972], ["O", 0.5331, 0.0838, 0.9632], ["Al", 0.806, 0.1505, 0.8959], ["O", 0.147, 0.7529, 0.8151], ["Al", 0.6623, 0.4325, 0.7193], ["O", 0.7833, 0.9993, 0.7665], ["O", 0.0194, 0.4879, 0.9607], ["O", 0.9793, 0.2151, 0.9084], ["O", 0.548, 0.9056, 0.7356], ["O", 0.7046, 0.0705, 0.8155], ["O", 0.84, 0.2305, 0.9587], ["O", 0.7289, 0.3471, 0.6444], ["Al", 0.4114, 0.919, 0.758], ["O", 0.2448, 0.2926, 0.8091], ["O", 0.1398, 0.0161, 0.8158], ["Si", 0.5641, 0.8925, 0.9291], ["Al", 0.4723, 0.7288, 0.6691], ["Si", 0.1166, 0.2357, 0.888], ["Al", 0.4395, 0.1629, 0.7915], ["Al", 0.1927, 0.0891, 0.9349], ["O", 0.4855, 0.5888, 0.6843], ["O", 0.7901, 0.3956, 0.7973], ["O", 0.8444, 0.7093, 0.9624], ["O", 0.6513, 0.7137, 0.7696], ["O", 0.5488, 0.4851, 0.646], ["O", 0.1114, 0.7714, 0.9616], ["Si", 0.7596, 0.9873, 0.8356], ["Al", 0.6166, 0.847, 0.7667], ["O", 0.2118, 0.223, 0.9129], ["O", 0.4741, 0.8438, 0.7848], ["O", 0.789, 0.1348, 0.6507], ["O", 0.7114, 0.5732, 0.8212], ["O", 0.3366, 0.6882, 0.6444], ["Si", 0.1013, 0.7264, 0.7815], ["Al", 0.1597, 0.6383, 0.9458], ["O", 0.6958, 0.8282, 0.8271], ["O", 0.7711, 0.7538, 0.6893], ["O", 0.7939, 0.3061, 0.9039], ["O", 0.3271, 0.2521, 0.6479], ["Al", 0.3711, 0.1592, 0.7238], ["Al", 0.2224, 0.9121, 0.8313], ["Al", 0.6583, 0.6516, 0.663], ["O", 0.6571, 0.14, 0.6977], ["O", 0.414, 0.894, 0.9228], ["Al", 0.7044, 0.2567, 0.7688], ["O", 0.1554, 0.3271, 0.9624], ["O", 0.9432, 0.8434, 0.8522], ["O", 0.0659, 0.571, 0.7721], ["Al", 0.2624, 0.8376, 0.8972], ["O", 0.6139, 0.8749, 0.9611], ["O", 0.0772, 0.1064, 0.8665], ["Al", 0.5147, 0.9673, 0.813], ["Al", 0.0178, 0.3356, 0.9427], ["Si", 0.8339, 0.5025, 0.6593], ["O", 0.2325, 0.906, 0.8674], ["O", 0.6596, 0.3666, 0.96], ["Al", 0.1855, 0.3899, 0.8268], ["O", 0.8742, 0.054, 0.7044], ["O", 0.1075, 0.9868, 0.6474], ["O", 0.6236, 0.7766, 0.6459], ["O", 0.4732, 0.8505, 0.8413], ["O", 0.6251, 0.3148, 0.7457], ["Al", 0.176, 0.6482, 0.6613], ["O", 0.9815, 0.3108, 0.6881], ["O", 0.481, 0.3318, 0.7041], ["Al", 0.1474, 0.5336, 0.887], ["O", 0.5604, 0.7758, 0.9088], ["O", 0.1357, 0.6728, 0.9107], ["O", 0.2463, 0.975, 0.9218], ["O", 0.9225, 0.0483, 0.821]]}, "definitions": "The barrier for holes is the channel's valence edge less the insulator's, and that for electrons is the insulator's conduction edge less the channel's. By our own rule, the glass's valence edge passes over one filled level for every 20 anions, which in oxides usually puts it 0.2 to 0.7 eV under the highest, and with nitrogen can put it further. Its conduction edge passes over up to as many empty levels that are spread over fewer than ten atoms.", "run_times": ["r²SCAN and HSE06 on the channel's crystal (4 atoms): 11 s on 16 vCPUs (Intel Xeon).", "melt, quench and vibrations of the glass with PET-MAD, 6 runs (122 atoms): 1,939 to 2,261 s each on 4 vCPUs (AMD EPYC, Intel Xeon).", "r²SCAN relaxation of the glass in the DFT code, 6 runs (122 atoms): 97 to 336 s each on 16 vCPUs (AMD EPYC, Intel Xeon).", "levels of the glass in the DFT code, once with HSE06 and twice with dielectric-dependent PBE0, 6 runs (122 atoms): 254 to 381 s each on 16 vCPUs (Intel Xeon).", "melt and quench of the insulator on the channel with PET-MAD, 10 runs (304 atoms): 1,506 to 1,748 s each on 16 vCPUs (AMD EPYC).", "r²SCAN relaxation of the stack in the DFT code, 10 runs (394 atoms): 277 to 868 s each on 16 vCPUs (AMD EPYC, Intel Xeon)."]}